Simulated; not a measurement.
{"formula": "Bi3NbO7", "space_group": "C222_1", "property": "dielectric response", "method": {"name": "r²SCAN perturbation theory, at 0 K", "program": "dft", "known_error": "In our tests of r²SCAN on salts of Pb or Bi, without spin–orbit coupling, no electronic permittivity under 10 was compared with a measurement."}, "notes": ["The indices and the reflectance, at normal incidence, hold well below the gap and above the vibrations, and the polarisability is by Clausius and Mossotti's relation. A single permittivity is a mean over directions, and the single index and the reflectance follow from the mean electronic permittivity. The principal indices are listed lowest first, and the birefringence is their spread.", "Tensors have x along a and y in the plane of a and b, and a Born tensor is that of the atom at its site's listed position, with a row for each direction of the field. An element's sites are numbered in the structure's order.", "The listed frequencies are harmonic, at Γ and transverse, with each degenerate set given once, and a negative one is imaginary. Stability away from Γ wasn't calculated.", "The remaining notes are on the crystal's structure and ground state.", "With spin–orbit coupling a gap in r²SCAN is usually too narrow, so it needn't be nearer the real one than the gap without."], "caution": "The crystal's structure or ground state is in some doubt; see the notes after the results.", "values": {"static_permittivity": null, "electronic_permittivity": 6.34, "ionic_permittivity": null, "refractive_index": 2.52, "principal_refractive_indices": [2.49, 2.512, 2.549], "birefringence": 0.059, "reflectance_below_the_gap": 0.186, "electronic_polarisability_Å3_per_formula_unit": 25.0, "static_permittivity_tensor": null, "electronic_permittivity_tensor": [[6.2, 0, 0], [0, 6.5, 0], [0, 0, 6.31]], "born_charges_e": [{"site": "Bi1", "mean": 4.48, "tensor": [[3.3, 0, 0], [0, 4.7, 0.1], [0, -0.01, 5.42]]}, {"site": "Bi2", "mean": 4.94, "tensor": [[4.99, 0.66, -0.75], [0.59, 5.36, -0.04], [-0.26, -0.15, 4.48]]}, {"site": "Nb", "mean": 7.96, "tensor": [[7.63, 0, 0], [0, 7.62, 0.29], [0, 0.77, 8.62]]}, {"site": "O1", "mean": -3.21, "tensor": [[-3.5, 0, 0.32], [0, -3.13, 0], [0.52, 0, -2.99]]}, {"site": "O2", "mean": -3.51, "tensor": [[-1.78, 0, 0.18], [0, -2.27, 0], [0.2, 0, -6.48]]}, {"site": "O3", "mean": -3.14, "tensor": [[-3.69, 0, 0.61], [0, -3.19, 0], [0.54, 0, -2.55]]}, {"site": "O4", "mean": -3.15, "tensor": [[-2.75, 2.05, -0.74], [1.98, -3.82, 0.82], [-0.67, 0.87, -2.87]]}, {"site": "O5", "mean": -3.08, "tensor": [[-3.21, 0.75, 0.24], [0.64, -3.4, -0.6], [0.32, -0.87, -2.63]]}], "infrared_active_frequencies_cm-1": [-148, -80, -55, -42, 55, 56, 61, 72, 74, 84, 101, 114, 118, 119, 125, 134, 153, 156, 176, 184, 185, 196, 196, 218, 232, 235, 264, 265, 289, 301, 314, 325, 334, 342, 347, 361, 370, 382, 402, 413, 454, 461, 498, 500, 538, 560, 583, 647, 824], "permittivity_that_each_adds": null, "other_optical_frequencies_cm-1": [66, 84, 95, 130, 163, 187, 210, 257, 301, 359, 379, 471, 511, 731], "highest_polar_longitudinal_frequency_cm-1": 829}, "structure": {"cell": {"a": 7.881, "b": 10.914, "c": 7.612}, "sites": [["Bi", "4a", 0.049, 0, 0], ["Bi", "8c", 0.2381, 0.2564, 0.7586], ["Nb", "4a", 0.5067, 0, 0], ["O", "4b", 0, 0.1354, 0.25], ["O", "4b", 0, 0.5543, 0.25], ["O", "4b", 0, 0.8622, 0.25], ["O", "8c", 0.1601, 0.3701, 0.0537], ["O", "8c", 0.2039, 0.3849, 0.4616]], "relaxed_in": "r²SCAN", "starting_structure": "a calculated one from the Alexandria database"}, "ground_state": {"method": "r²SCAN", "program": "dft", "energy_above_hull_meV_per_atom": 17, "magnetic_order": "none"}, "notes_on_the_results": {"notes": ["The static permittivity is too unsure to count as a result. A vibration at Γ is imaginary, at 148i cm⁻¹, so in r²SCAN the crystal would distort, unless zero-point motion or heat holds it. The ions' response holds only at a minimum. Moving the atoms along the vibration at 148i cm⁻¹ would lower the space group to P2_1. From the electrons and the real vibrations alone, the static permittivity would be 50.9 along a, 80.1 along b and 67.3 along c, with a mean of 66.1. That leaves out a polar vibration that came out imaginary or at zero, so a real crystal's value may be far higher for a field along that vibration's dipole.", "The lowest optical vibration's kinetic energy is 81% O and 18% Bi, and the highest one's 100% O.", "By site, the lowest vibration's kinetic energy is 71% O1 and 17% Bi1.", "The remaining notes are on the crystal's structure and ground state.", "The crystal lies 17 meV per atom above another structure of this formula, one built by analogy with a form of Sm₃NbO₇, in space group P-1.", "Without spin–orbit coupling, a wide gap in r²SCAN of an oxide of Bi is typically within about 10% of the measured edge of absorption."]}, "run_times": {"this_property": ["r²SCAN DFPT Γ-point phonons, permittivity and Born charges with their ground state (22 atoms, 48 k-points, further k-points of its own for the field's response): 1.8 min on 16 vCPUs (AMD EPYC)."]}}